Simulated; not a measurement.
{"formula": "YPtZn", "space_group": "Pnma", "property": "electric field gradients and quadrupole couplings", "method": {"name": "r²SCAN", "program": "dft", "known_error": "In our tests on 74 crystals, 83 quadrupole couplings of various elements lay typically 10% from the measured ones, and within 25% four times in five, though small ones can be far off."}, "notes": ["The gradients are for atoms at rest. Vzz is the tensor's principal value of largest size. A coupling is the size of eQVzz/h, for the isotope's tabulated quadrupole moment Q (Stone, IAEA, INDC(NDS)-0833, 2021).", "Spin–orbit coupling is left out, which can move the gradients at and beside Pt. In our tests it moved some heavy elements' by next to nothing, and Bi's in Bi₂Se₃ by over half."], "caution": "Some of these results are doubtful; see the notes after them.", "values": {"sites": {"Y": {"Vzz_1e21_V_per_m2": 4.24, "asymmetry": 0.03}, "Pt": {"Vzz_1e21_V_per_m2": null}, "Zn": {"Vzz_1e21_V_per_m2": -3.31, "asymmetry": 0.38, "Vzz_axis": "at 52° to its shortest bond (to Pt)", "isotope": "67Zn", "quadrupole_coupling_size_MHz": 9.77, "highest_NQR_line_MHz": 2.86}}}, "structure": {"cell": {"a": 6.933, "b": 4.144, "c": 8.091}, "sites": [["Y", "4c", 0.0389, 0.25, 0.1878], ["Pt", "4c", 0.2566, 0.25, 0.8823], ["Zn", "4c", 0.1412, 0.25, 0.5652]], "relaxed_in": "r²SCAN", "starting_structure": "a calculated one from the Materials Cloud three-dimensional crystals database, as copied in the data set Massive Atomic Diversity"}, "ground_state": {"method": "r²SCAN", "program": "dft", "energy_above_hull_meV_per_atom": 0, "magnetic_order": "none"}, "notes_on_the_results": {"notes": ["In 10²¹ V/m², Vzz comes out as +24.7 (asymmetry 0.61) at Pt. That isn't given as a value, since it's what is left of large parts that cancel, on which our codes have disagreed.", "At Y, a coarser mesh of k-points may change the gradient by up to a quarter, or by 0.04 × 10²¹ V/m² where it is small.", "The remaining notes are on the crystal's structure and ground state.", "Learned potentials relaxed some other structures of this formula and put them higher, and DFT didn't calculate them, so one may still be lower."]}, "run_times": {"this_property": ["r²SCAN single point with electric field gradients (12 atoms, 840 k-points): 11 s on 16 vCPUs (AMD EPYC).", "r²SCAN single point with electric field gradients (12 atoms, 360 k-points): 20 s on 4 vCPUs (AMD EPYC).", "Together these used 4.3 vCPU-minutes."]}}